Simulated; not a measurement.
{"formula": "MgAu6Zn2", "space_group": "P-3m1", "property": "Bader charges", "method": {"name": "r²SCAN, with Bader's analysis of the density", "program": "our DFT code", "known_error": "In our tests on over 100 crystals, our DFT code's and VASP's mean charges of an element differed by 0.01 e in the median, and by about 0.3 e at most, in perchlorates, where our DFT code's match a calculation with all the electrons."}, "notes": ["Sites are numbered by element in the order of the structure's list, and are given only where an element's atoms differ by 0.05 e or more.", "A Bader charge is not an oxidation state: in a salt it's usually smaller, and in an alloy it also counts how the atoms share the space.", "Our own script averages the atoms' charges, and gives any maximum of the density on a bond between two like atoms of a non-metal or metalloid to those atoms.", "Electrons between the atoms, as in an electride, count as an atom's unless the density has a maximum there.", "The values leave out spin–orbit coupling."], "values": {"mean_charges_e": {"Mg": 1.64, "Au": -0.48, "Zn": 0.63}, "charges_of_unlike_sites_e": {"Au1": -0.48, "Au2": -0.81, "Au3": -0.16}, "mean_basin_volumes_Å3": {"Mg": 5.3, "Au": 20.2, "Zn": 11.8}}, "structure": {"cell": {"a": 4.544, "c": 8.403}, "sites": [["Mg", "1a", 0, 0, 0], ["Au", "2c", 0, 0, 0.3174], ["Au", "2d", "1/3", "2/3", 0.1021], ["Au", "2d", "1/3", "2/3", 0.4476], ["Zn", "2d", "1/3", "2/3", 0.7744]], "relaxed_in": "r²SCAN", "starting_structure": "a calculated one from the Alexandria database"}, "ground_state": {"method": "r²SCAN", "program": "our DFT code", "energy_above_hull_meV_per_atom": 59, "magnetic_order": "none"}, "run_times": {"this_property": ["Our DFT code, r²SCAN single point with Bader charges (9 atoms, 726 k-points): 23 s on 4 vCPUs (AMD EPYC)."]}}